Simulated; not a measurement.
{"material": "amorphous SiO₂/largely crystalline HfO₂ with an oxide layer of 75% Ge and 25% Zr", "family": "dipole layers between amorphous silica and largely crystalline hafnia", "design": {"dopant": "Zr", "codopant": "Ge", "share": 75}, "added_cations_1e14_per_cm2": {"Ge": 5.44, "Zr": 1.81}, "method": "Learned potentials made this structure. NEP89 quenched the two films, and PET-MAD relaxed them, and then, with every mass set to 25 u, melted the middle of the stack at 5000 K, held it at 3200 K for 4.5 ps, cooled it to 1400 K in 9 ps and then to 100 K, and relaxed it. r²SCAN at 500 eV (PAW, Γ point, dipole correction) then relaxed it for up to 12 steps, towards 0.12 eV/Å. Atoms tagged 0 stayed where the potentials put them, and those tagged 2 moved as one body. The undoped stacks' and crystalline oxides' values were calculated beforehand in the DFT code, with the same PAW files. A threshold shift is the vacuum step of a blank, which is the same stack with a layer of HfO₂, less this stack's.", "check_against_measurements": "This method missed its check: for six elements, differences between mean shifts were 0.32 V off, where 0.25 was allowed and predicting no change gives 0.44. That supports a large change's direction, and not its size. The other quantities are unchecked. No measured shift was compared for Ge. No measured shift was compared for Zr.", "limits": "There is no silicon channel, gate metal or fixed charge, and the layer was put at the interface by hand. The potentials have no explicit long-range electrostatics. PET-MAD's energies favour large dipoles more than r²SCAN's do, so it probably exaggerates differences between layers. The slab's free faces can set its gap. The melt's height is fixed by an assumed volume for each oxide, which the added thickness mostly repeats.", "note": "This is one small glass. Its step scatters from glass to glass by 0.6 to 1.2 V, depending on the layer, so only the mean of many is a prediction. A state's shares are as the DFT code divides it among the atoms, and another division would give other shares.", "zero_of_the_shifts": "The blank only adds HfO₂ to HfO₂, which should shift nothing, yet its vacuum step lies 0.26 ± 0.05 V from that of the stack with no layer, for an unknown cause. So the zero of these shifts is unsure by about that much, and those from the blank were mostly more negative than the measured ones. This layer's mean shift is negative from the blank and positive from the stack with no layer, so the calculation doesn't show which way it moves a threshold.", "threshold_shift_of_all_cells_V": {"mean": -0.076, "standard_error": 0.07, "cells": 124, "mean_from_the_stack_with_no_layer": 0.179}, "r2SCAN": {"vacuum_step_hafnia_less_silica_eV": -2.486, "slab_gap_eV": 3.951, "highest_filled_state_shares": {"O": 0.95, "Si": 0.0, "Hf": 0.03, "Ge": 0.02, "Zr": 0.0}, "lowest_empty_state_shares": {"O": 0.38, "Si": 0.0, "Hf": 0.62, "Ge": 0.0, "Zr": 0.0}, "threshold_shift_V": 0.942, "largest_force_left_eV_per_angstrom": 0.092, "dopants": {"Ge": {"effective_coordination_number": 4.17, "oxygen_bond_angstrom": 1.78, "share_of_its_oxygens_on_Si": 0.23, "share_of_its_oxygens_on_Hf": 0.64}, "Zr": {"effective_coordination_number": 4.9, "oxygen_bond_angstrom": 2.057, "share_of_its_oxygens_on_Si": 0.56, "share_of_its_oxygens_on_Hf": 0.33}}, "Si_O_Si_bridges": 41, "oxygens_on_one_Si": 14, "O_O_bonds": 0}, "structure_from_the_learned_potentials": {"cell_angstrom": [10.5, 10.5, 29.0], "elements": "O Si Si Si O O O Si O O O O O O O Si O O Si Si O O Si O O Si O O Si O Si O Si O Si O O O Si O O O O O Si Si O O O Si O O O O Si O O Si O O O O O Si O Si O Si Si Si O O O O O Hf O Hf O O Hf Hf Hf Hf Hf O O O Hf O O O O Hf O Hf O O O O O O O O O O O O O Hf O Hf Hf O Hf Hf O O O O Hf Hf O O O Hf O O Hf O Hf Hf Hf O O O Hf O O O O Hf O O Ge O O O O O O O O O O Ge Ge O Ge Ge O O Zr Ge O O Zr O", "tags": "111010100110101011000100100011101000011111101111011010101000010100111010111121111111212121222221221212221222122122211111211122211122221122122121111111111111111111111111", "positions_angstrom": [[6.479, 6.254, 13.483], [7.434, 8.784, 10.274], [2.082, 6.196, 10.858], [6.634, 8.382, 7.36], [5.245, 3.219, 13.12], [3.826, 2.789, 8.675], [7.576, 10.092, 11.204], [9.465, 2.589, 8.127], [0.504, 2.255, 7.664], [5.659, 10.326, 14.708], [1.046, 7.326, 10.325], [0.215, 10.23, 7.621], [6.495, 7.697, 11.057], [9.564, 5.928, 5.94], [5.262, 0.77, 12.224], [0.152, 10.073, 5.986], [1.385, 5.444, 12.132], [6.331, 2.75, 10.675], [8.408, 1.641, 5.691], [4.251, 2.934, 7.135], [5.741, 6.997, 7.362], [0.097, 9.032, 14.86], [5.97, 5.375, 7.283], [7.142, 5.053, 6.219], [7.13, 5.143, 11.229], [5.689, 0.572, 5.953], [8.088, 7.968, 6.816], [10.138, 7.206, 8.251], [10.393, 1.683, 10.72], [3.331, 7.028, 11.446], [6.183, 4.315, 10.24], [8.391, 1.663, 7.326], [3.409, 3.742, 9.995], [6.766, 9.087, 8.802], [2.854, 0.858, 5.998], [1.548, 0.157, 5.326], [4.211, 0.313, 5.283], [1.088, 0.952, 9.859], [10.035, 7.023, 9.83], [3.059, 2.801, 11.265], [4.643, 4.676, 10.479], [8.453, 9.96, 13.77], [0.256, 6.394, 14.471], [4.683, 4.481, 6.836], [9.022, 9.274, 15.136], [7.122, 6.557, 12.012], [2.709, 0.673, 19.2], [9.25, 2.171, 9.666], [3.076, 2.492, 6.074], [6.124, 2.162, 12.193], [2.124, 8.079, 13.66], [6.43, 4.784, 8.718], [8.911, 8.128, 10.176], [9.149, 4.119, 7.731], [3.486, 7.518, 12.996], [2.651, 0.53, 7.609], [2.328, 4.978, 9.761], [9.586, 7.378, 6.717], [9.504, 0.503, 5.292], [8.792, 3.213, 5.292], [6.974, 1.133, 5.102], [4.465, 8.809, 12.967], [6.045, 9.573, 6.447], [4.64, 10.345, 13.429], [5.433, 1.809, 6.989], [8.686, 4.574, 6.237], [9.849, 0.673, 11.845], [8.367, 0.333, 12.425], [1.089, 7.778, 14.839], [1.196, 0.878, 8.243], [7.597, 1.742, 12.733], [10.424, 8.464, 5.82], [8.436, 2.616, 20.319], [3.84, 3.288, 15.168], [2.847, 5.71, 18.794], [8.572, 6.457, 18.711], [10.189, 1.281, 22.083], [3.508, 4.131, 19.761], [9.991, 7.906, 18.231], [8.426, 7.855, 20.273], [4.886, 1.31, 18.5], [10.002, 3.836, 19.778], [10.007, 9.191, 19.772], [6.637, 9.05, 19.648], [6.689, 5.06, 23.471], [1.68, 4.725, 16.309], [4.94, 9.012, 23.836], [7.769, 4.632, 17.913], [4.94, 7.644, 22.365], [8.627, 6.885, 12.522], [3.185, 3.809, 21.885], [6.689, 6.527, 22.077], [10.192, 3.809, 21.888], [10.188, 5.058, 23.474], [3.187, 1.28, 22.08], [8.475, 0.994, 17.834], [4.936, 3.762, 23.836], [1.442, 9.008, 23.837], [4.889, 7.896, 20.202], [10.188, 6.528, 22.081], [4.941, 2.673, 20.256], [1.441, 3.761, 23.848], [1.438, 0.951, 23.898], [8.439, 0.955, 23.897], [1.429, 3.315, 14.078], [8.435, 6.206, 23.895], [6.696, 3.807, 21.888], [4.94, 0.953, 23.89], [6.761, 7.382, 18.405], [4.94, 2.394, 22.364], [6.696, 9.057, 21.882], [8.478, 6.123, 14.355], [1.438, 7.643, 22.362], [1.438, 6.205, 23.895], [8.44, 7.645, 22.363], [1.413, 6.989, 18.154], [4.829, 5.435, 16.567], [0.017, 5.494, 18.754], [9.561, 4.785, 15.902], [1.395, 8.178, 20.117], [10.189, 10.305, 23.468], [3.281, 9.295, 19.821], [8.276, 10.301, 19.586], [8.366, 5.168, 20.214], [3.191, 6.529, 22.081], [6.691, 10.308, 23.467], [10.191, 9.057, 21.881], [6.461, 10.227, 17.746], [6.8, 3.784, 19.725], [8.19, 2.171, 16.195], [1.438, 2.396, 22.372], [8.441, 2.398, 22.37], [3.188, 10.304, 23.467], [8.444, 3.763, 23.846], [5.09, 8.086, 16.443], [1.666, 1.939, 16.854], [3.188, 5.057, 23.472], [6.693, 1.279, 22.077], [5.058, 10.381, 19.907], [4.941, 6.205, 23.898], [8.442, 9.011, 23.838], [4.775, 6.772, 18.005], [3.188, 9.056, 21.88], [3.187, 8.153, 18.244], [5.344, 9.769, 16.345], [3.246, 0.658, 13.724], [9.71, 5.496, 10.373], [0.178, 0.156, 18.632], [1.468, 2.904, 19.959], [8.845, 10.166, 16.455], [3.692, 3.109, 18.012], [0.376, 3.043, 11.41], [1.667, 7.49, 16.299], [9.61, 4.5, 13.389], [5.257, 5.133, 19.462], [10.351, 4.655, 11.797], [2.708, 3.306, 16.508], [6.698, 2.219, 18.395], [0.548, 4.624, 14.854], [8.131, 3.838, 16.378], [3.877, 6.204, 13.855], [4.159, 0.441, 16.886], [3.108, 2.554, 13.249], [1.245, 1.566, 18.531], [8.36, 7.8, 15.379], [10.019, 2.478, 18.288], [5.142, 4.965, 14.687], [7.157, 4.664, 15.18]]}, "structure_after_r2SCAN": {"cell_angstrom": [10.5, 10.5, 29.0], "elements": "O Si Si Si O O O Si O O O O O O O Si O O Si Si O O Si O O Si O O Si O Si O Si O Si O O O Si O O O O O Si Si O O O Si O O O O Si O O Si O O O O O Si O Si O Si Si Si O O O O O Hf O Hf O O Hf Hf Hf Hf Hf O O O Hf O O O O Hf O Hf O O O O O O O O O O O O O Hf O Hf Hf O Hf Hf O O O O Hf Hf O O O Hf O O Hf O Hf Hf Hf O O O Hf O O O O Hf O O Ge O O O O O O O O O O Ge Ge O Ge Ge O O Zr Ge O O Zr O", "tags": "111010100110101011000100100011101000011111101111011010101000010100111010111121111111212121222221221212221222122122211111211122211122221122122121111111111111111111111111", "positions_angstrom": [[6.571, 6.328, 13.475], [7.475, 8.837, 10.256], [2.148, 6.244, 10.796], [6.634, 8.382, 7.36], [5.315, 3.27, 13.08], [3.826, 2.789, 8.675], [7.616, 10.16, 11.169], [9.465, 2.589, 8.127], [0.504, 2.255, 7.664], [5.749, 10.398, 14.631], [1.091, 7.37, 10.302], [0.215, 10.23, 7.621], [6.557, 7.755, 11.063], [9.564, 5.928, 5.94], [5.293, 0.832, 12.17], [0.152, 10.073, 5.986], [1.481, 5.484, 12.083], [6.401, 2.786, 10.654], [8.408, 1.641, 5.691], [4.251, 2.934, 7.135], [5.741, 6.997, 7.362], [0.183, 9.111, 14.737], [5.97, 5.375, 7.283], [7.142, 5.053, 6.219], [7.157, 5.197, 11.215], [5.689, 0.572, 5.953], [8.088, 7.968, 6.816], [10.138, 7.206, 8.251], [10.429, 1.716, 10.709], [3.401, 7.084, 11.366], [6.21, 4.348, 10.243], [8.391, 1.663, 7.326], [3.432, 3.76, 9.977], [6.766, 9.087, 8.802], [2.854, 0.858, 5.998], [1.548, 0.157, 5.326], [4.211, 0.313, 5.283], [1.106, 0.96, 9.857], [10.071, 7.074, 9.828], [3.08, 2.824, 11.247], [4.668, 4.677, 10.498], [8.476, 9.982, 13.736], [0.348, 6.469, 14.417], [4.683, 4.481, 6.836], [9.119, 9.328, 15.079], [7.194, 6.611, 11.993], [2.818, 0.796, 19.139], [9.266, 2.183, 9.672], [3.076, 2.492, 6.074], [6.182, 2.202, 12.16], [2.22, 8.127, 13.577], [6.43, 4.784, 8.718], [8.961, 8.196, 10.173], [9.149, 4.119, 7.731], [3.577, 7.563, 12.911], [2.651, 0.53, 7.609], [2.383, 5.018, 9.71], [9.586, 7.378, 6.717], [9.504, 0.503, 5.292], [8.792, 3.213, 5.292], [6.974, 1.133, 5.102], [4.559, 8.85, 12.909], [6.045, 9.573, 6.447], [4.702, 10.388, 13.371], [5.433, 1.809, 6.989], [8.686, 4.574, 6.237], [9.896, 0.723, 11.856], [8.41, 0.375, 12.402], [1.176, 7.859, 14.753], [1.196, 0.878, 8.243], [7.637, 1.777, 12.732], [10.424, 8.464, 5.82], [8.519, 2.731, 20.258], [3.956, 3.35, 15.126], [2.933, 5.814, 18.731], [8.667, 6.561, 18.642], [10.275, 1.412, 22.016], [3.602, 4.251, 19.695], [10.086, 8.01, 18.166], [8.522, 7.961, 20.206], [4.968, 1.425, 18.425], [10.084, 3.939, 19.702], [10.103, 9.292, 19.704], [6.732, 9.156, 19.565], [6.775, 5.191, 23.404], [1.793, 4.839, 16.248], [5.026, 9.143, 23.769], [7.895, 4.703, 17.86], [5.026, 7.775, 22.299], [8.706, 6.935, 12.491], [3.27, 3.941, 21.819], [6.774, 6.659, 22.01], [10.278, 3.94, 21.822], [10.274, 5.19, 23.407], [3.272, 1.411, 22.013], [8.56, 1.071, 17.743], [5.022, 3.894, 23.769], [1.527, 9.14, 23.77], [4.976, 8.019, 20.145], [10.274, 6.659, 22.014], [5.034, 2.79, 20.192], [1.526, 3.893, 23.781], [1.524, 1.082, 23.831], [8.524, 1.086, 23.83], [1.532, 3.374, 14.063], [8.521, 6.338, 23.828], [6.782, 3.938, 21.821], [5.026, 1.084, 23.823], [6.848, 7.472, 18.354], [5.025, 2.525, 22.298], [6.782, 9.188, 21.816], [8.58, 6.186, 14.316], [1.524, 7.774, 22.296], [1.523, 6.336, 23.828], [8.525, 7.777, 22.296], [1.503, 7.096, 18.078], [4.917, 5.521, 16.506], [0.114, 5.607, 18.713], [9.673, 4.851, 15.869], [1.489, 8.29, 20.064], [10.274, 10.437, 23.402], [3.37, 9.402, 19.75], [8.372, 10.4, 19.515], [8.45, 5.28, 20.146], [3.276, 6.66, 22.014], [6.777, 10.44, 23.4], [10.277, 9.189, 21.815], [6.579, 10.317, 17.656], [6.889, 3.889, 19.651], [8.287, 2.238, 16.117], [1.524, 2.527, 22.305], [8.526, 2.529, 22.303], [3.274, 10.436, 23.4], [8.53, 3.894, 23.78], [5.183, 8.192, 16.395], [1.76, 2.05, 16.799], [3.273, 5.189, 23.405], [6.778, 1.411, 22.011], [5.154, 10.484, 19.81], [5.026, 6.336, 23.831], [8.528, 9.143, 23.772], [4.861, 6.862, 17.924], [3.274, 9.188, 21.814], [3.271, 8.257, 18.179], [5.442, 9.871, 16.272], [3.313, 0.683, 13.708], [9.75, 5.55, 10.381], [0.306, 0.252, 18.598], [1.553, 3.013, 19.902], [8.985, 10.233, 16.4], [3.787, 3.226, 17.952], [0.431, 3.088, 11.363], [1.745, 7.606, 16.227], [9.713, 4.557, 13.361], [5.35, 5.24, 19.392], [10.441, 4.699, 11.764], [2.806, 3.412, 16.443], [6.787, 2.314, 18.327], [0.65, 4.702, 14.801], [8.24, 3.904, 16.319], [3.965, 6.241, 13.765], [4.257, 0.534, 16.821], [3.193, 2.584, 13.22], [1.343, 1.679, 18.472], [8.485, 7.847, 15.372], [10.104, 2.567, 18.227], [5.243, 5.031, 14.621], [7.256, 4.724, 15.134]]}, "run_times": ["melt and quench of 2 cells with the learned potential PET-MAD, 64 runs (168 atoms): 2,061 to 5,232 s each on 4 vCPUs (AMD EPYC, Intel Xeon).", "r²SCAN relaxation, 128 runs (168 atoms): 105 to 713 s each on 16 vCPUs (AMD EPYC, Intel Xeon).", "HSE06 single point, 3 runs (168 atoms): 410 to 518 s each on 16 vCPUs (AMD EPYC)."]}